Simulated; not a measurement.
{"material": "amorphous SiO₂/largely crystalline HfO₂ with an oxide layer of Gd", "family": "dipole layers between amorphous silica and largely crystalline hafnia", "design": {"dopant": "Gd", "codopant": null, "share": 50}, "added_cations_1e14_per_cm2": {"Gd": 7.26}, "method": "Learned potentials made this structure. NEP89 quenched the two films, and PET-MAD relaxed them, and then, with every mass set to 25 u, melted the middle of the stack at 5000 K, held it at 3200 K for 4.5 ps, cooled it to 1400 K in 9 ps and then to 100 K, and relaxed it. r²SCAN in VASP at 420 eV (PAW, Γ point, dipole correction) then relaxed it for up to 12 steps, towards 0.12 eV/Å. Atoms tagged 0 stayed where the potentials put them, and those tagged 2 moved as one body. A threshold shift is the vacuum step of a blank, which is the same stack with a layer of HfO₂, less this stack's. The learned potential is poor for open 4f shells, so it melted Y in place of Gd, and only the DFT relaxation tells the two apart. There Gd is trivalent, with its 4f electrons held in the core, so their levels are left out of the gap. Our DFT code has no PAW file of Eu, Gd or Yb with 4f in the core, so VASP calculated these cells. The undoped ones are our DFT code's.", "check_against_measurements": "This method missed its check: for six elements, differences between mean shifts were 0.32 V off, where 0.25 was allowed and predicting no change gives 0.44. That supports a large change's direction, and not its size. The other quantities are unchecked. Measured with Gd alone, in other stacks: about −0.35 V from a cap of unknown dose, though +0.11 V without the gate's silicon overlayer (Caraveo-Frescas et al., Applied Physics Letters, 2012).", "limits": "There is no silicon channel, gate metal or fixed charge, and the layer was put at the interface by hand. The potentials have no explicit long-range electrostatics. PET-MAD's energies favour large dipoles more than r²SCAN's do, so it probably exaggerates differences between layers. The slab's free faces can set its gap. The melt's height is fixed by an assumed volume for each oxide, which the added thickness mostly repeats.", "note": "This is one small glass. Its step scatters from glass to glass by 0.6 to 1.2 V, depending on the layer, so only the mean of many is a prediction. A state's shares are of its weight inside VASP's PAW spheres, and another division would give other shares.", "zero_of_the_shifts": "The blank only adds HfO₂ to HfO₂, which should shift nothing, yet its vacuum step lies 0.26 ± 0.05 V from that of the stack with no layer, for an unknown cause. So the zero of these shifts is unsure by about that much, and those from the blank were mostly more negative than the measured ones.", "threshold_shift_of_all_cells_V": {"mean": -0.396, "standard_error": 0.07, "cells": 127, "mean_from_the_stack_with_no_layer": -0.132}, "r2SCAN": {"vacuum_step_hafnia_less_silica_eV": -1.522, "slab_gap_eV": 4.253, "highest_filled_state_shares": {"O": 0.91, "Si": 0.0, "Hf": 0.04, "Gd": 0.05}, "lowest_empty_state_shares": {"O": 0.15, "Si": 0.0, "Hf": 0.83, "Gd": 0.02}, "threshold_shift_V": 0.419, "largest_force_left_eV_per_angstrom": 0.114, "dopants": {"Gd": {"effective_coordination_number": 4.85, "oxygen_bond_angstrom": 2.255, "share_of_its_oxygens_on_Si": 0.45, "share_of_its_oxygens_on_Hf": 0.62}}, "Si_O_Si_bridges": 42, "oxygens_on_one_Si": 12, "O_O_bonds": 0}, "structure_from_the_learned_potentials": {"cell_angstrom": [10.5, 10.5, 29.0], "elements": "O Si O Si O O Si Si O Si O Si O O O O Si O O O O Si Si O O O Si O O O O O Si O O O O Si O O O O Si O O Si Si Si O O O Si O O Si O O O O O O Si Si O O O O O Si Si Si Si O O O O O Hf O Hf O Hf O O O O Hf O O O Hf O O O Hf Hf O O O O O Hf O O O Hf O O O O O Hf Hf Hf Hf Hf Hf O O Hf O O O O Hf Hf O Hf O O Hf O Hf O O O O Hf Hf Hf O O O O Gd O Gd O O O O O O O Gd Gd Gd Gd Gd O O O Gd O", "tags": "11000111100000111010100001100110101010001001010000001100100111111111110012121112111122121221121111122122122212211212212221221212222211112212121111111111111111111111", "positions_angstrom": [[8.934, 3.984, 16.175], [6.277, 3.069, 11.049], [5.775, 4.204, 5.472], [0.482, 7.724, 6.115], [7.397, 4.171, 7.482], [2.556, 3.622, 9.872], [5.384, 9.79, 10.557], [2.517, 6.878, 12.121], [4.681, 3.372, 11.166], [7.151, 4.893, 6.035], [1.87, 5.605, 8.35], [2.647, 4.184, 8.361], [4.549, 8.046, 6.373], [10.038, 4.964, 7.346], [6.801, 2.644, 9.581], [6.047, 5.773, 13.667], [6.025, 7.072, 9.756], [0.224, 9.252, 5.571], [7.597, 7.666, 9.691], [6.677, 8.81, 7.486], [3.87, 10.361, 10.245], [1.114, 0.074, 6.023], [10.056, 5.0, 5.715], [2.691, 8.866, 8.276], [0.391, 0.531, 7.392], [6.111, 1.247, 14.744], [3.109, 3.776, 11.37], [0.072, 7.45, 7.691], [1.223, 1.496, 5.242], [10.179, 5.931, 9.818], [3.038, 5.296, 11.922], [8.544, 4.627, 5.211], [2.724, 9.206, 9.881], [0.797, 4.043, 5.235], [2.163, 2.918, 12.425], [3.434, 2.932, 5.526], [6.736, 10.222, 9.701], [5.918, 7.465, 7.004], [4.088, 4.281, 7.625], [10.306, 6.548, 5.233], [3.825, 9.636, 15.158], [8.363, 1.619, 7.576], [0.286, 5.98, 8.371], [7.202, 4.289, 11.598], [2.669, 10.062, 6.077], [6.857, 5.723, 12.266], [9.507, 0.617, 8.199], [7.537, 9.067, 8.832], [5.611, 6.534, 8.296], [2.092, 7.518, 6.063], [8.942, 9.605, 8.304], [4.738, 3.371, 6.429], [6.51, 1.983, 12.261], [9.856, 1.054, 9.746], [7.131, 2.637, 7.966], [1.788, 3.089, 7.488], [7.546, 3.418, 14.258], [5.706, 2.26, 7.199], [6.842, 6.506, 6.067], [7.63, 0.794, 18.208], [5.088, 8.349, 9.859], [6.223, 2.536, 13.781], [1.06, 2.086, 13.329], [5.823, 6.26, 11.1], [8.132, 6.641, 12.528], [3.493, 7.235, 13.373], [4.777, 3.237, 14.043], [2.766, 7.855, 10.814], [0.02, 0.154, 10.929], [8.965, 2.864, 14.997], [1.808, 2.898, 5.851], [3.081, 8.616, 6.711], [8.693, 1.29, 15.337], [2.098, 9.035, 23.785], [8.981, 5.259, 20.119], [5.598, 9.033, 23.781], [6.058, 8.043, 19.967], [3.601, 0.96, 19.239], [2.377, 8.016, 16.762], [3.849, 2.635, 23.347], [4.983, 2.516, 19.22], [2.249, 6.26, 17.728], [6.666, 8.943, 17.496], [1.823, 1.31, 14.53], [3.851, 4.105, 21.956], [7.35, 4.104, 21.965], [4.513, 8.687, 16.897], [2.107, 6.592, 23.73], [5.123, 0.345, 16.968], [0.348, 4.108, 21.969], [7.348, 2.631, 23.352], [0.02, 2.522, 17.754], [9.163, 10.423, 20.194], [9.098, 6.591, 23.737], [5.125, 4.403, 18.451], [9.206, 4.15, 18.326], [4.311, 6.808, 18.15], [9.077, 2.603, 19.778], [7.907, 5.911, 17.738], [2.102, 3.784, 23.777], [7.352, 1.378, 21.766], [7.005, 0.169, 16.319], [3.857, 6.633, 21.771], [0.341, 1.382, 21.771], [2.061, 7.239, 19.553], [5.601, 5.222, 22.253], [0.346, 9.353, 21.971], [7.351, 6.631, 21.774], [8.731, 8.025, 19.463], [3.847, 9.353, 21.964], [9.096, 3.782, 23.785], [7.486, 6.462, 19.611], [4.07, 7.723, 19.901], [3.85, 7.884, 23.358], [1.844, 3.328, 17.667], [0.348, 7.886, 23.365], [9.098, 5.223, 22.261], [3.849, 9.398, 18.8], [5.6, 1.339, 23.717], [7.349, 7.883, 23.361], [3.847, 1.378, 21.765], [5.813, 0.258, 20.127], [7.351, 9.35, 21.967], [5.6, 6.589, 23.731], [0.171, 1.286, 19.454], [0.347, 2.635, 23.355], [7.123, 3.644, 18.524], [5.599, 10.467, 22.248], [0.35, 6.634, 21.779], [9.096, 9.034, 23.789], [2.097, 10.47, 22.254], [5.596, 3.781, 23.778], [7.337, 9.506, 19.319], [3.126, 4.565, 18.707], [5.207, 7.214, 15.671], [2.874, 1.58, 17.256], [2.097, 1.343, 23.722], [9.097, 10.471, 22.255], [7.076, 2.025, 19.686], [2.102, 5.224, 22.255], [0.562, 5.11, 18.057], [9.095, 1.34, 23.728], [1.984, 2.303, 19.48], [1.924, 10.411, 20.207], [4.036, 5.364, 14.684], [2.502, 4.777, 16.197], [1.325, 9.901, 16.084], [5.402, 4.559, 16.463], [0.383, 10.181, 18.109], [10.366, 9.295, 14.814], [7.208, 9.326, 14.808], [0.27, 1.058, 12.296], [5.713, 9.687, 12.101], [5.674, 5.436, 20.099], [7.147, 5.517, 15.748], [8.914, 10.107, 13.694], [5.262, 8.486, 13.805], [9.752, 7.292, 11.322], [0.345, 8.632, 19.737], [1.323, 9.932, 10.311], [0.973, 6.92, 12.469], [9.501, 9.531, 11.521], [3.968, 1.356, 15.337], [10.295, 2.93, 14.015]]}, "structure_after_r2SCAN": {"cell_angstrom": [10.5, 10.5, 29.0], "elements": "O Si O Si O O Si Si O Si O Si O O O O Si O O O O Si Si O O O Si O O O O O Si O O O O Si O O O O Si O O Si Si Si O O O Si O O Si O O O O O O Si Si O O O O O Si Si Si Si O O O O O Hf O Hf O Hf O O O O Hf O O O Hf O O O Hf Hf O O O O O Hf O O O Hf O O O O O Hf Hf Hf Hf Hf Hf O O Hf O O O O Hf Hf O Hf O O Hf O Hf O O O O Hf Hf Hf O O O O Gd O Gd O O O O O O O Gd Gd Gd Gd Gd O O O Gd O", "tags": "11000111100000111010100001100110101010001001010000001100100111111111110012121112111122121221121111122122122212211212212221221212222211112212121111111111111111111111", "positions_angstrom": [[9.247, 3.977, 16.124], [6.439, 3.064, 11.038], [5.775, 4.204, 5.472], [0.482, 7.724, 6.115], [7.397, 4.171, 7.482], [2.657, 3.569, 9.849], [5.398, 9.822, 10.565], [2.653, 6.821, 12.113], [4.841, 3.342, 11.155], [7.151, 4.893, 6.035], [1.87, 5.605, 8.35], [2.647, 4.184, 8.361], [4.549, 8.046, 6.373], [10.038, 4.964, 7.346], [6.877, 2.613, 9.568], [6.262, 5.73, 13.597], [6.066, 7.061, 9.751], [0.224, 9.252, 5.571], [7.621, 7.664, 9.664], [6.677, 8.81, 7.486], [3.884, 10.356, 10.212], [1.114, 0.074, 6.023], [10.056, 5.0, 5.715], [2.691, 8.866, 8.276], [0.391, 0.531, 7.392], [6.43, 1.246, 14.715], [3.271, 3.746, 11.32], [0.072, 7.45, 7.691], [1.223, 1.496, 5.242], [10.198, 5.914, 9.826], [3.191, 5.283, 11.79], [8.544, 4.627, 5.211], [2.745, 9.201, 9.868], [0.797, 4.043, 5.235], [2.388, 2.89, 12.417], [3.434, 2.932, 5.526], [6.736, 10.225, 9.685], [5.918, 7.465, 7.004], [4.088, 4.281, 7.625], [10.306, 6.548, 5.233], [4.072, 9.537, 15.071], [8.363, 1.619, 7.576], [0.286, 5.98, 8.371], [7.396, 4.293, 11.514], [2.669, 10.062, 6.077], [7.038, 5.715, 12.189], [9.507, 0.617, 8.199], [7.537, 9.067, 8.832], [5.611, 6.534, 8.296], [2.092, 7.518, 6.063], [8.942, 9.605, 8.304], [4.738, 3.371, 6.429], [6.763, 1.991, 12.229], [9.883, 1.1, 9.723], [7.131, 2.637, 7.966], [1.788, 3.089, 7.488], [7.843, 3.412, 14.199], [5.706, 2.26, 7.199], [6.842, 6.506, 6.067], [7.93, 0.752, 18.101], [5.121, 8.325, 9.968], [6.511, 2.533, 13.756], [1.274, 2.043, 13.272], [5.93, 6.221, 11.085], [8.257, 6.713, 12.449], [3.695, 7.167, 13.305], [5.053, 3.205, 13.993], [2.734, 7.858, 10.82], [0.085, 0.199, 10.873], [9.246, 2.852, 14.964], [1.808, 2.898, 5.851], [3.081, 8.616, 6.711], [8.976, 1.279, 15.309], [2.446, 9.002, 23.645], [9.32, 5.228, 20.01], [5.946, 9.0, 23.641], [6.395, 8.0, 19.858], [3.942, 0.927, 19.12], [2.661, 7.921, 16.692], [4.197, 2.603, 23.207], [5.334, 2.455, 19.093], [2.583, 6.189, 17.693], [6.978, 8.898, 17.406], [2.025, 1.199, 14.431], [4.199, 4.072, 21.816], [7.698, 4.071, 21.825], [4.794, 8.624, 16.805], [2.455, 6.559, 23.589], [5.395, 0.254, 16.853], [0.696, 4.075, 21.828], [7.696, 2.598, 23.211], [0.362, 2.493, 17.663], [9.495, 10.398, 20.067], [9.446, 6.558, 23.596], [5.467, 4.343, 18.369], [9.548, 4.118, 18.244], [4.631, 6.783, 18.06], [9.414, 2.556, 19.657], [8.26, 5.894, 17.654], [2.45, 3.751, 23.637], [7.7, 1.346, 21.625], [7.276, 0.117, 16.256], [4.204, 6.6, 21.63], [0.688, 1.349, 21.63], [2.432, 7.169, 19.485], [5.949, 5.189, 22.113], [0.694, 9.321, 21.831], [7.699, 6.599, 21.634], [9.044, 7.995, 19.341], [4.195, 9.32, 21.824], [9.444, 3.75, 23.645], [7.822, 6.426, 19.506], [4.413, 7.708, 19.8], [4.198, 7.851, 23.217], [2.179, 3.285, 17.627], [0.696, 7.854, 23.224], [9.446, 5.19, 22.12], [4.176, 9.369, 18.707], [5.947, 1.306, 23.577], [7.696, 7.851, 23.221], [4.195, 1.345, 21.625], [6.153, 0.219, 20.014], [7.698, 9.318, 21.826], [5.948, 6.556, 23.59], [0.499, 1.232, 19.322], [0.695, 2.602, 23.215], [7.462, 3.633, 18.463], [5.947, 10.434, 22.108], [0.698, 6.601, 21.639], [9.444, 9.002, 23.649], [2.445, 10.438, 22.114], [5.944, 3.748, 23.637], [7.657, 9.462, 19.216], [3.477, 4.523, 18.649], [5.511, 7.173, 15.606], [3.23, 1.582, 17.177], [2.444, 1.31, 23.581], [9.444, 10.438, 22.114], [7.428, 1.991, 19.574], [2.449, 5.191, 22.115], [0.893, 5.069, 18.018], [9.442, 1.307, 23.588], [2.324, 2.249, 19.397], [2.256, 10.368, 20.076], [4.283, 5.297, 14.646], [2.8, 4.686, 16.172], [1.568, 9.775, 15.916], [5.742, 4.545, 16.401], [0.693, 10.148, 17.974], [10.543, 9.176, 14.675], [7.42, 9.285, 14.732], [0.434, 1.075, 12.226], [5.723, 9.85, 12.11], [6.017, 5.397, 19.984], [7.467, 5.596, 15.661], [9.088, 10.134, 13.624], [5.527, 8.377, 13.683], [9.993, 7.329, 11.352], [0.685, 8.572, 19.612], [1.343, 9.932, 10.246], [1.133, 6.775, 12.577], [9.566, 9.58, 11.465], [4.218, 1.274, 15.208], [10.564, 2.924, 13.978]]}, "run_times": ["melt and quench of 2 cells with the learned potential PET-MAD, 64 runs (164 atoms): 2,354 to 4,982 s each on 4 vCPUs (AMD EPYC, Intel Xeon).", "r²SCAN relaxation in VASP, 128 runs (164 atoms): 1,077 to 14,718 s each on 16 vCPUs (AMD EPYC, Intel Xeon).", "HSE06 single point in VASP, 4 runs (164 atoms): 1,086 to 1,858 s each on 16 vCPUs (AMD EPYC)."]}